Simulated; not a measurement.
{"formula": "Se2S", "space_group": "P1", "property": "lattice thermal conductivity", "of": {"temperature_K": 600}, "method": {"name": "the phonons' Boltzmann equation by relaxation times, with three-phonon and isotope scattering, and wave-like tunnelling between branches, on forces from r²SCAN+rVV10", "program": "The DFT code and phono3py 4.13, with our own scripts for the force constants", "known_error": "In our tests near 300 K, some in PBEsol, crystals that were too anharmonic for this method or had imaginary modes came out at 0.3 to 4 times the measured value."}, "notes": ["Se and S are ordered here on sites with like surroundings, over which a real sample may mix them at random. The conductivity is the ordered model's. Scattering by disorder is left out, so the disordered alloy's may be several times lower, above all where it mixes unlike masses.", "An element's sites are numbered in the order in which the structure lists them.", "Wavevectors q are in the reciprocal axes of the conventional cell.", "The remaining notes are on the crystal's structure and ground state.", "The gap in r²SCAN+rVV10 is typically 20 to 30% too narrow, by our tests."], "caution": "Some of these results are doubtful; see the notes after them.", "structure": {"cell": {"a": 5.68, "b": 5.726, "c": 5.584, "alpha": 81.74, "beta": 88.68, "gamma": 78.94}, "sites": [["Se", "1a", 0, 0, 0], ["Se", "1a", 0.0288, 0.5848, 0.1151], ["Se", "1a", 0.4522, 1.001, 0.5598], ["Se", "1a", 0.631, 0.5391, 0.1909], ["S", "1a", 0.0604, 0.0471, 0.6067], ["S", "1a", 0.5773, 0.6106, 0.5678]], "relaxed_in": "r²SCAN+rVV10", "starting_structure": "a calculated one from the Alexandria database"}, "values": {}, "ground_state": {"method": "r²SCAN+rVV10", "program": "dft", "energy_above_hull_meV_per_atom": 59, "magnetic_order": "none"}, "notes_on_the_results": {"notes": ["The conductivity isn't settled, since the fitted force constants give imaginary phonons, among them a long sound wave of 2i cm⁻¹ at q = (0, 1/13, 0) (in the Brillouin zone of P1), with 84% of its kinetic energy on Se (21% on Se2 and 21% on Se1) and 16% on S, which may be the fit's error or a real instability.", "With the imaginary modes simply left out, phono3py gives 0.35 W/(m K) at 600 K, as a mean over directions, with principal values from 0.23 to 0.54. That is by relaxation times and tunnelling, and without four-phonon scattering. It may be far off, and counts as no value. In our test in DFT, five real crystals with modes of up to 110i cm⁻¹ came out at 0.3 to 1.9 times their measured conductivities.", "A separate calculation of its harmonic spectrum, by frozen waves, found no imaginary mode at its own wavevectors.", "The remaining notes are on the crystal's structure and ground state.", "The crystal's relaxation moved far from the starting structure.", "Another structure of this formula, one built by analogy with a form of TeSe₂, in space group C2, lies 24 meV per atom below the crystal."]}, "run_times": {"this_property": ["Drawing of randomly displaced supercells: 1 s on 4 vCPUs (AMD EPYC).", "r²SCAN+rVV10 single point, 146 runs: from 7 s (24 atoms, 12 k-points) to 18 s (30 atoms, 18 k-points) on 16 vCPUs (AMD EPYC), summing to 24 min.", "r²SCAN+rVV10 single point, 154 runs: from 9 s (18 atoms, 9 k-points) to 29 s (30 atoms, 6 k-points) on 4 vCPUs (AMD EPYC), summing to 45 min.", "r²SCAN DFPT permittivity and Born charges with their ground state (6 atoms, 144 k-points, further k-points of its own for the field's response): 60 s on 16 vCPUs (AMD EPYC).", "phono3py, harmonic phonons, after a fit of force constants to given forces (6 atoms, 2,197 q-points): 7.4 min on 16 vCPUs (AMD EPYC).", "phono3py, phonon Boltzmann transport by relaxation times with three-phonon scattering, after a fit of force constants to given forces (6 atoms, 2,197 q-points): 25 min on 16 vCPUs (AMD EPYC).", "Together these used 18 vCPU-hours."]}}